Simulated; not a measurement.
{"formula": "Cu2Ga2Se3S", "space_group": "C2", "property": "infrared spectrum", "method": {"name": "r²SCAN, from the harmonic vibrations at Γ and the Born charges", "program": "dft", "known_error": "In our tests of r²SCAN on 200 measured infrared and Raman lines of 41 crystals, half of the frequencies were within 1.6% and nine in ten within 7%, soft ones worst, but no intensity was compared with a measurement."}, "notes": ["By symmetry, the optical modes are 10A + 11B, seen in both Raman and infrared spectra.", "Only a few kinds of bond are examined in naming a mode's motion, so it may also stretch others.", "The lines are at their harmonic, transverse frequencies. Stability away from Γ wasn't calculated. Intensities are areas, averaged over directions and for a mole of the formula as it's written. A relative one has the largest as 100. Brackets give the direction of the field that is absorbed. Only the main shares of the kinetic energy are given.", "The remaining notes are on the crystal's structure and ground state.", "r²SCAN puts Cu's and Ag's filled d levels too high, so such a compound's gap is typically 0.6 to 1.1 eV too narrow, and can close."], "caution": "Some of these results are doubtful; see the notes after them.", "values": {"infrared_active_lines": 21, "strongest_line_cm-1": 327, "its_intensity_km_per_mol": 393, "total_intensity_km_per_mol": 1446, "highest_polar_longitudinal_frequency_cm-1": 349, "lines": [{"frequency_cm-1": 67, "symmetry": "A (∥ b)", "relative_intensity": 0, "raman_active": true, "kinetic_energy": "Cu 59%, Se 28%"}, {"frequency_cm-1": 72, "symmetry": "B (⊥ b)", "relative_intensity": 0, "raman_active": true, "kinetic_energy": "Cu 57%, Se 29%"}, {"frequency_cm-1": 89, "symmetry": "B (⊥ b)", "relative_intensity": 1, "raman_active": true, "kinetic_energy": "Cu 46%, Ga 30%, Se 20%"}, {"frequency_cm-1": 94, "symmetry": "A (∥ b)", "relative_intensity": 0, "raman_active": true, "kinetic_energy": "Cu 51%, Se 24%, Ga 24%"}, {"frequency_cm-1": 102, "symmetry": "A (∥ b)", "relative_intensity": 0, "raman_active": true, "kinetic_energy": "Ga 37%, Se 30%, Cu 30%"}, {"frequency_cm-1": 104, "symmetry": "B (⊥ b)", "relative_intensity": 0, "raman_active": true, "kinetic_energy": "Ga 51%, Cu 22%, Se 20%"}, {"frequency_cm-1": 150, "symmetry": "B (⊥ b)", "relative_intensity": 2, "raman_active": true, "kinetic_energy": "Cu 65%, Se 18%, Ga 16%"}, {"frequency_cm-1": 157, "symmetry": "A (∥ b)", "relative_intensity": 0, "raman_active": true, "kinetic_energy": "Cu 59%, Se 21%, Ga 20%"}, {"frequency_cm-1": 178, "symmetry": "A (∥ b)", "relative_intensity": 0, "raman_active": true, "kinetic_energy": "Se 41%, Cu 36%, Ga 23%"}, {"frequency_cm-1": 183, "symmetry": "B (⊥ b)", "relative_intensity": 21, "raman_active": true, "kinetic_energy": "Se 64%, Cu 31%"}, {"frequency_cm-1": 187, "symmetry": "B (⊥ b)", "relative_intensity": 9, "raman_active": true, "kinetic_energy": "Se 81%, Cu 17%"}, {"frequency_cm-1": 188, "symmetry": "A (∥ b)", "relative_intensity": 11, "raman_active": true, "kinetic_energy": "Se 63%, Cu 35%"}, {"frequency_cm-1": 205, "symmetry": "A (∥ b)", "relative_intensity": 3, "raman_active": true, "kinetic_energy": "Se 52%, Ga 34%"}, {"frequency_cm-1": 214, "symmetry": "B (⊥ b)", "relative_intensity": 8, "raman_active": true, "kinetic_energy": "Se 83%"}, {"frequency_cm-1": 238, "symmetry": "B (⊥ b)", "relative_intensity": 87, "raman_active": true, "kinetic_energy": "Se 52%, Ga 45%"}, {"frequency_cm-1": 243, "symmetry": "A (∥ b)", "relative_intensity": 41, "raman_active": true, "kinetic_energy": "Se 54%, Ga 46%"}, {"frequency_cm-1": 245, "symmetry": "A (∥ b)", "relative_intensity": 22, "raman_active": true, "kinetic_energy": "Ga 59%, Se 41%"}, {"frequency_cm-1": 246, "symmetry": "B (⊥ b)", "relative_intensity": 28, "raman_active": true, "kinetic_energy": "Ga 61%, Se 39%"}, {"frequency_cm-1": 287, "symmetry": "B (⊥ b)", "relative_intensity": 5, "raman_active": true, "kinetic_energy": "S 83%", "motion": "stretches Cu–S"}, {"frequency_cm-1": 320, "symmetry": "A (∥ b)", "relative_intensity": 29, "raman_active": true, "kinetic_energy": "S 76%, Ga 20%", "motion": "stretches Ga–S and Cu–S"}, {"frequency_cm-1": 327, "symmetry": "B (⊥ b)", "relative_intensity": 100, "raman_active": true, "kinetic_energy": "S 83%, Ga 16%", "motion": "stretches Ga–S"}]}, "structure": {"cell": {"a": 12.236, "b": 5.542, "c": 5.526, "beta": 116.53}, "sites": [["Cu", "4c", 0.1177, 0, 0.8518], ["Ga", "4c", 0.1232, 0.4804, 0.3787], ["Se", "2a", 0, 0.7396, 0], ["Se", "4c", 0.2502, 0.735, 0.7568], ["S", "2b", 0, 0.2409, 0.5]], "relaxed_in": "r²SCAN", "starting_structure": "a calculated one from the Open Quantum Materials Database"}, "ground_state": {"method": "r²SCAN", "program": "dft", "energy_above_hull_meV_per_atom": 4, "magnetic_order": "none"}, "notes_on_the_results": {"notes": ["The second strongest line, at 238 cm⁻¹, is 87% as strong as the strongest, so a small error could make them change places.", "The Born charges, as means over directions and each element's atoms, are 0.82 for Cu, 2.70 for Ga, −1.70 for Se and −1.95 for S. A line's dipole needn't follow from the mean Born charges, since their principal values run from −2.56 to −1.13 for Se and from −3.01 to −1.23 for S."]}, "run_times": {"this_property": ["r²SCAN DFPT Γ-point phonons, permittivity and Born charges with their ground state (8 atoms, 245 k-points, further k-points of its own for the field's response): 2.4 min on 16 vCPUs (AMD EPYC)."]}}